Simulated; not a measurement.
{"formula": "Bi2S3", "space_group": "R-3m", "property": "phonon spectrum", "method": {"name": "harmonic phonons by finite displacements in r²SCAN+rVV10", "program": "The DFT code for the forces and phonopy 4.13 for the interpolation, with our own scripts for the force constants and sums", "known_error": "In our tests of r²SCAN on insulators without moments, the highest optical frequency at Γ, without any longitudinal shift, was typically 1.3% from the measured one (91 crystals) and the entropy at 298 K 1.2% (62), with nine in ten within about 6 and 4%, but one soft polar mode was 30% too low."}, "notes": ["The force constants are from frozen waves at 4 distinct wavevectors, on a superlattice that is at least 8 Å across.", "The LO–TO splitting is from Born charges and ε∞ found by perturbation theory with r²SCAN.", "The sums over the modes are given whether or not the crystal survives to each temperature, and leave out anharmonicity and thermal expansion.", "An instability between the calculated wavevectors could be missed, as could a weak one to a uniform strain.", "The Debye temperature is that of a Debye spectrum with the same mean frequency, and can lie far from the usual one, which rests on the sound waves.", "The dispersion's lines are in the reciprocal axes of the conventional cell, and run from Γ up to the wave that doubles the primitive cell. A point with * is interpolated, which is least sure for the lowest branches, and can make a real mode imaginary. At ζ = 0 the longitudinal modes have their shift for that direction. On a superlattice under 10 Å across, a low mode with * can be off by half or more, as one was in our test of HfVGe. Here the interpolation may well make the lowest modes too soft.", "Wavevectors q are in the reciprocal axes of the conventional cell.", "The vibrations are calculated without spin–orbit coupling, which can shift them with such heavy atoms.", "The remaining notes are on the crystal's structure and ground state.", "The ground state's two gaps alone don't show whether spin–orbit coupling has inverted the bands.", "Without spin–orbit coupling, the gap in r²SCAN+rVV10 of a compound of Pb, Bi or Po can be far wider than the real one, as it is in PbTe and Bi₂Te₃.", "With spin–orbit coupling a gap in r²SCAN+rVV10 is usually too narrow, unless the bands are inverted, so it needn't be nearer the real one than the gap without."], "caution": "Some of these results are doubtful; see the notes after them.", "values": {"has_imaginary_modes": false, "highest_frequency_cm-1": 270, "optical_frequencies_at_gamma_cm-1": [41, 41, 84, 106, 106, 210, 210, 220, 220, 232, 256, 269], "frequencies_at_zone_boundary_cm-1": {"q = (0, 0, 3/2)": [17, 17, 28, 40, 40, 78, 120, 120, 201, 201, 225, 225, 259, 264, 266], "q = (1/2, 0, 1/2)": [47, 52, 57, 59, 83, 109, 114, 130, 188, 191, 208, 214, 229, 250, 254], "q = (0, 1/2, 1)": [48, 53, 57, 59, 85, 107, 126, 126, 178, 191, 219, 219, 227, 242, 257]}, "dispersion_cm-1": {"(ζ, 0, 0)": {"ζ = 0": [0, 0, 0, 41, 41, 84, 106, 210, 210, 211, 220, 232, 256, 263, 269], "ζ = 3/8*": [48, 51, 55, 55, 83, 106, 138, 151, 184, 193, 208, 214, 231, 251, 255], "ζ = 3/4*": [44, 47, 49, 57, 74, 93, 161, 186, 190, 198, 206, 223, 239, 248, 265], "ζ = 9/8*": [28, 33, 43, 46, 58, 77, 132, 199, 199, 207, 215, 220, 252, 257, 269], "ζ = 3/2": [48, 53, 57, 59, 85, 107, 126, 126, 178, 191, 219, 219, 227, 242, 257]}, "(ζ, ζ, 0)": {"ζ = 0": [0, 0, 0, 41, 41, 84, 106, 210, 210, 211, 220, 232, 256, 263, 269], "ζ = 1/6*": [43, 52, 52, 59, 78, 93, 166, 179, 189, 197, 198, 228, 238, 242, 256], "ζ = 1/4*": [49, 51, 61, 62, 86, 102, 161, 168, 185, 192, 193, 211, 228, 232, 240], "ζ = 1/3*": [47, 50, 65, 65, 89, 103, 171, 172, 179, 196, 201, 202, 208, 228, 228], "ζ = 1/2": [48, 53, 57, 59, 85, 107, 126, 126, 178, 191, 219, 219, 227, 242, 257]}, "(0, 0, ζ)": {"ζ = 0": [0, 0, 0, 41, 41, 84, 106, 106, 210, 210, 220, 220, 256, 264, 269], "ζ = 3/8*": [7, 7, 10, 41, 41, 83, 108, 108, 209, 209, 221, 221, 256, 264, 268], "ζ = 3/4*": [12, 12, 19, 41, 41, 81, 113, 113, 206, 206, 223, 223, 257, 264, 267], "ζ = 9/8*": [16, 16, 26, 40, 40, 79, 118, 118, 203, 203, 224, 224, 259, 264, 266], "ζ = 3/2": [17, 17, 28, 40, 40, 78, 120, 120, 201, 201, 225, 225, 259, 264, 266]}}, "density_of_states": {"bin_width_cm-1": 20, "percent_of_modes": [0, 2, 21, 6, 6, 4, 2, 5, 5, 14, 11, 12, 9, 2]}, "mean_frequency_cm-1": 149, "mean_frequency_by_element_cm-1": {"Bi": 76, "S": 198}, "debye_temperature_of_the_mean_frequency_K": 286, "widest_gap_cm-1": 0, "zero_point_energy_meV_per_atom": 27.7, "vibrational_free_energy_meV_per_atom": {"50 K": 27, "100 K": 21, "200 K": -3, "298 K": -37, "600 K": -186, "1000 K": -444}, "vibrational_entropy_J_per_K_mol_atoms": {"50 K": 6.3, "100 K": 15.3, "200 K": 29.1, "298 K": 38.3, "600 K": 55.2, "1000 K": 67.9}, "isochoric_heat_capacity_J_per_K_mol_atoms": {"50 K": 9.3, "100 K": 16.9, "200 K": 22.3, "298 K": 23.7, "600 K": 24.6, "1000 K": 24.8}, "isochoric_specific_heat_at_298_K_J_per_g_K": 0.23, "mean_on_site_force_constant_N_per_m": {"Bi": 98, "S": 78}, "rms_displacement_along_one_axis_at_298_K_Å": null, "rms_displacement_along_one_axis_at_0_K_Å": null, "rms_displacement_by_axis_at_298_K_Å": null}, "measured": ["Measured on Bi2S3 (Pnma): heat capacity 122.2 J/(mol K), or 24.44 J/(K·mol of atoms) (298.15 K, evaluated compilation).", "Measured on Bi2S3 (Pnma): heat capacity 29.2 cal/(mol K) (298 K).", "Measured on Bi2S3 (Pnma): heat capacity 122.1 J/(mol K).", "Measured on Bi2S3 (orthorhombic, Pnma): standard entropy 200 J/(mol K).", "Measured on Bi2S3 (Pnma): standard entropy 200.4 J/(mol K) (298.15 K, evaluated compilation).", "Measured on Bi2S3 (bismuthinite, Pnma): standard entropy 200.4 J/(mol K) (298 K)."], "structure": {"cell": {"a": 4.017, "c": 28.092}, "sites": [["Bi", "6c", 0, 0, 0.3997], ["S", "3a", 0, 0, 0], ["S", "6c", 0, 0, 0.216]], "relaxed_in": "r²SCAN+rVV10", "starting_structure": "a guess, made by putting other elements into another crystal's structure, and relaxing or resizing it with learned potentials"}, "ground_state": {"method": "r²SCAN+rVV10", "program": "dft", "energy_above_hull_meV_per_atom": 33, "magnetic_order": "none"}, "notes_on_the_results": {"notes": ["No mode is imaginary at the wavevectors that were calculated. Between them the interpolation dips to 4i cm⁻¹ in a few modes, which is probably its own error.", "The optical frequencies at Γ are without the shift of the longitudinal modes, which takes none above the highest.", "The zone's boundary is listed only where a wave doubles the cell. The softest mode there has 87% of its kinetic energy on Bi and 13% on S, and moves the atoms mostly perpendicular to c. Bi moves furthest.", "The spectrum has no gap wider than 6 cm⁻¹.", "The displacements are unsettled and may be far off, and the sums at 50 to 200 K are less sure than the rest, since they rest on the longest waves, which the interpolation makes too soft.", "The remaining notes are on the crystal's structure and ground state.", "The crystal lies 33 meV per atom above another structure of this formula, a measured one (COD 9003474) in space group Pnma."]}, "run_times": {"this_property": ["r²SCAN+rVV10 single point (5 atoms, 400 k-points): 9 s on 4 vCPUs (AMD EPYC).", "r²SCAN+rVV10 single point, 21 runs: from 8 s (5 atoms, 400 k-points) to 21 s (10 atoms, 200 k-points) on 16 vCPUs, summing to 5.1 min.", "r²SCAN DFPT permittivity and Born charges with their ground state (5 atoms, 242 k-points, 675-point k-mesh for the density and further k-points of its own for the field's response): 23 s on 16 vCPUs (AMD EPYC).", "phonopy, phonon spectrum and thermal properties from given force constants (5 atoms): 2 s on 4 vCPUs (AMD EPYC).", "phonopy, phonon density of states from given force constants (5 atoms): 2 s on 4 vCPUs (AMD EPYC).", "phonopy, phonon dispersion from given force constants (5 atoms): 2 s on 4 vCPUs (AMD EPYC).", "Together these used 89 vCPU-minutes."]}}